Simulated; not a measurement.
{"formula": "VIr", "space_group": "P4/mmm", "property": "phonon-limited electrical resistivity", "method": {"name": "An attempt at harmonic phonons and their coupling to the electrons by linear response in r²SCAN, without spin–orbit coupling", "program": "dft", "known_error": "In our tests, several metals that have been made had an imaginary phonon in PBEsol, and of the 48 that didn't, three had one in r²SCAN."}, "notes": ["The run wasn't on the structure given, but on the one to which it relaxes again in r²SCAN without moments.", "The remaining notes are on the crystal's structure and ground state.", "A real form can lie above another if it is made at high pressure or temperature. DFT can also misrank two forms, as r²SCAN puts rutile above anatase, and hcp Co above bcc.", "r²SCAN can give a metal moments that are too large, or that the real one lacks, and can choose the wrong order."], "caution": "The crystal's structure or ground state is in some doubt; see the notes after the results.", "values": {"resistivity_300K_microohm_cm": null}, "structure": {"cell": {"a": 2.751, "c": 3.626}, "sites": [["V", "1a", 0, 0, 0], ["Ir", "1d", 0.5, 0.5, 0.5]], "relaxed_in": "r²SCAN", "starting_structure": "a calculated one from the Materials Project"}, "ground_state": {"method": "r²SCAN", "program": "dft", "energy_above_hull_meV_per_atom": 42, "magnetic_order": "antiferromagnetic"}, "notes_on_the_results": {"notes": ["No value is given. The ground state has moments, which a run in PBEsol didn't keep, and this calculation is of the crystal without them.", "In r²SCAN it has an imaginary harmonic phonon, of 8.2i meV at q = (0.17, 0.17, 0.5) in the reciprocal axes of the cell that is given. The crystal may distort, or be held by its atoms' own motion, or the functional may be wrong. In that phonon, V has 73% of the atoms' mean square displacement and Ir 27%. That displacement is 73% in the plane of a and b and 27% along c. Of the mean square motion between V and its nearest neighbours (Ir and V), 23% is along the bonds and the rest across them.", "The remaining notes are on the crystal's structure and ground state.", "The crystal lies 42 meV per atom above another structure of this formula, a measured one (COD 2310206) in space group Cmmm.", "In its magnetic order, a distortion shifts atoms by up to 0.02 Å, which is averaged out in the structure that is given."]}, "run_times": {"this_property": ["r²SCAN single point (2 atoms, 320 k-points): 5 s on 4 vCPUs (Intel Xeon).", "r²SCAN relaxation, 2 runs (2 atoms): 7 s (3,240 k-points, 5 steps) and 20 s (7,514 k-points, 4 steps) on 4 vCPUs.", "r²SCAN DFPT electron–phonon coupling with its ground state, Boltzmann resistivity and Eliashberg equations, stopped early after an imaginary phonon (2 atoms, 1,458 k-points, 54-point q-mesh): 37 s on 16 vCPUs (AMD EPYC).", "Together these used 12 vCPU-minutes."]}}